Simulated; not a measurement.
{"formula": "Zr3RhIr2Ga3", "space_group": "P-62m", "property": "relaxed structure and formation energy", "method": {"name": "r²SCAN", "program": "dft", "known_error": "On alloys and other crystals with few anions or none in our tests, it missed measured formation enthalpies by 0.05 eV per atom and volumes by 1.5% on average. Its competing phases and elements may have used any of our builds. Put on one zero, their energies agreed within 0.13 meV per atom in nine of ten, but about one magnetic run in fifty ended in another state."}, "notes": ["A learned potential took the relaxation's first steps, and DFT finished it. No distortion of lower symmetry was looked for, except any that an order of spins or orbitals brings, so the crystal may be unstable against one.", "The values with spin–orbit coupling rest on a further run, with no atom moved. All the others leave it out.", "The hull is built from a list of measured and predicted phases of these elements, in the same method. Most of those were relaxed by a learned potential and then loosely by DFT, which in a few left the potential's cell as it was.", "In our tests the cohesive energies of 22 transition metals missed by 0.4 eV per atom on average, and a compound carries its elements' errors in proportion.", "The states at the Fermi level are averaged over about 0.1 eV.", "The formation energy is relative to ω-Zr (lower in r²SCAN than its usual form), fcc Rh, fcc Ir and α-Ga.", "Our list of phases has no other structure of this formula, so none was compared."], "structure": {"cell": {"a": 7.226, "c": 3.395}, "sites": [["Zr", "3f", 0.3983, 0, 0], ["Rh", "1a", 0, 0, 0], ["Ir", "2d", "1/3", "2/3", 0.5], ["Ga", "3g", 0.733, 0, 0.5]], "relaxed_in": "r²SCAN", "before_relaxation": {"source": "a calculated one from the Open Quantum Materials Database", "space_group": "P-62m", "cell": {"a": 7.32, "c": 3.355}, "sites": [["Zr", "3f", 0.3934, 0, 0], ["Rh", "1a", 0, 0, 0], ["Ir", "2d", "1/3", "2/3", 0.5], ["Ga", "3g", 0.7288, 0, 0.5]]}}, "values": {"formation_energy_eV_per_atom": -0.938, "energy_above_hull_meV_per_atom": 0, "cohesive_energy_eV_per_atom": 5.97, "band_gap_eV": 0.0, "states_at_fermi_level_per_eV_per_atom": 0.48, "unenhanced_sommerfeld_coefficient_mJ_per_K2_per_mol_of_atoms": 1.13, "density_g_per_cm3": 10.49, "volume_Å3_per_atom": 17.06, "magnetic_order": "none", "formation_energy_with_spin_orbit_eV_per_atom": -0.935, "band_gap_with_spin_orbit_eV": 0.0, "states_at_fermi_level_with_spin_orbit_per_eV_per_atom": 0.49, "dimensions_of_bonding": 3, "is_polar": false, "nearest_neighbours_Å": {"Rh–Ga": 2.57, "Ir–Ga": 2.68, "Zr–Ir": 2.79}, "neighbours": {"Zr": "4 Ir at 2.79 Å, 1 Rh at 2.88 Å, 6 Ga (2 at 2.95 and 4 at 3.06 Å) and 2 Zr at 3.40 Å", "Rh": "6 Ga at 2.57 Å and 3 Zr at 2.88 Å", "Ir": "3 Ga at 2.68 Å and 6 Zr at 2.79 Å", "Ga": "2 Rh at 2.57 Å, 2 Ir at 2.68 Å and 6 Zr (2 at 2.95 and 4 at 3.06 Å)"}, "shortest_distances_of_other_pairs_Å": {"Ga–Ga": 3.34, "Rh–Rh": 3.4, "Ir–Ir": 3.4}, "lowest_mixture_of_other_formulas": [{"formula": "ZrIrGa", "space_group": "P-62m", "share_of_atoms": 0.667, "formation_energy_eV_per_atom": -0.932, "structure_is_by_analogy": true}, {"formula": "ZrRhGa", "space_group": "P-62m", "share_of_atoms": 0.333, "formation_energy_eV_per_atom": -0.9, "structure_is_from": "the Materials Project"}], "energy_above_that_mixture_meV_per_atom": -16}, "notes_on_the_results": {"notes": ["The relaxed crystal is itself among the listed phases, one from OQMD.", "No lower state came from starting with parallel or opposed spins."]}, "run_times": {"relaxation_and_ground_state": ["The learned potential PET-MAD, first guess at the structure, which DFT may not use (9 atoms): 10 s on 4 vCPUs (AMD EPYC).", "r²SCAN single point, 16 runs: from 8 s (9 atoms, 275 k-points, light settings) to 49 s (18 atoms, 150 k-points, spin-polarised, light settings) on 4 vCPUs (AMD EPYC), summing to 6.3 min.", "r²SCAN single point, 5 runs (18 atoms, spin-polarised): from 24 s (198 k-points, light settings) to 57 s (216 k-points, light settings) on 16 vCPUs (AMD EPYC), summing to 2.9 min.", "r²SCAN relaxation (9 atoms, 300 k-points, spin-polarised, 5 steps): 16 s on 16 vCPUs (AMD EPYC).", "r²SCAN relaxation (9 atoms, 300 k-points, 8 steps): 25 s on 4 vCPUs (AMD EPYC).", "r²SCAN single point with band energies (9 atoms, 432 k-points, bands at 140 k-points): 9 s on 16 vCPUs (AMD EPYC).", "r²SCAN single point with density of states (9 atoms, 144 k-points, 1,152-point k-mesh for the density of states): 21 s on 4 vCPUs (AMD EPYC).", "r²SCAN+SOC single point with density of states (9 atoms, 144 k-points, 1,152-point k-mesh for the density of states): 19 s on 16 vCPUs (AMD EPYC).", "Together these used 87 vCPU-minutes."]}}